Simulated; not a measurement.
{"formula": "NaGe3P3", "space_group": "Pmc2_1", "property": "the gap and the moments in a hybrid functional", "method": {"name": "a hybrid functional, starting from the crystal as relaxed in r²SCAN", "program": "dft", "settings": {"hybrid": "r2SCANh"}, "run_in": "r²SCANh", "as_run": ["The DFT code calculated the crystal as relaxed in r²SCAN, with no atom moved, in r²SCANh, which has 10% exact exchange at every range, with the rest of exchange and correlation from r²SCAN."], "in_general": "Bands and any moments are made self-consistent in the hybrid from the ground state's magnetic order, with atoms held and without spin–orbit coupling. The less a crystal screens, the more exact exchange it needs. In our tests against 125 nonmagnetic solids' measured gaps, HSE06 was mostly nearer where PBE0 gave under 5 eV, which averaged 0.5 too wide. PBE0 was nearer above. Beyond 6.5 eV both fell short. The DFT code gives the levels and the moments, and our own scripts find the band edges among them."}, "notes": ["The DFT code calculated the crystal as relaxed in r²SCAN, with no atom moved, in r²SCANh, which has 10% exact exchange at every range, with the rest of exchange and correlation from r²SCAN."], "structure": {"cell": {"a": 3.63, "b": 8.412, "c": 10.444}, "sites": [["Na", "2a", 0, 0.1345, 0], ["Ge", "2a", 0, 0.2053, 0.2854], ["Ge", "2a", 0, 0.502, 0.8508], ["Ge", "2b", 0.5, 0.317, 0.5853], ["P", "2a", 0, 0.2725, 0.7209], ["P", "2b", 0.5, 0.129, 0.4226], ["P", "2b", 0.5, 0.434, 0.9875]], "relaxed_in": "r²SCAN", "starting_structure": "a measured one from the Crystallography Open Database"}, "values": {"band_gap_by_r²SCANh_in_eV": 1.86}, "notes_on_the_results": {"notes": ["Band gap (r²SCANh): 1.86 eV, indirect, from a point near k = (0, 0, 0.44) to the zone-boundary point k = (0.5, 0, 0). The least direct gap is 2.16 eV, at a point near k = (0, 0, 0.44). r²SCAN's own gap is 1.39 eV, from the zone-boundary point k = (0, 0.5, 0) to the zone-boundary point k = (0.5, 0, 0), and its least direct gap is 1.70 eV. Here k is in the reciprocal axes of the conventional cell."]}, "run_times": {"this_calculation": ["r²SCANh single point with band energies (14 atoms, 48 k-points, bands at 2 k-points): 42 s on 16 vCPUs (Intel Xeon)."]}}